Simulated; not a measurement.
{"formula": "NaAg(CO3)2", "space_group": "R-3", "property": "magnetic ground state among collinear orders", "method": {"name": "r²SCAN", "program": "dft", "known_error": "On insulators without a U in our tests, it told rightly whether a magnet has a net moment or is an antiferromagnet in 124 of 135, missed measured ordered moments by 0.4 μB on average, and gave an order to 9 of 22 that really have none. Its competing phases and elements may have used any of our builds. Put on one zero, their energies agreed within 0.13 meV per atom in nine of ten, but about one magnetic run in fifty ended in another state."}, "notes": ["The moments are spins alone, and a site's is that within a sphere whose radius is about 0.4 of its atom's shortest bond."], "caution": "Some of these results are doubtful; see the notes after them.", "structure": {"cell": {"a": 4.87, "c": 16.443}, "sites": [["Na", "3a", 0, 0, 0], ["Ag", "3b", 0, 0, 0.5], ["C", "6c", 0, 0, 0.2417], ["O", "18f", 0.0027, 0.2644, 0.243]], "relaxed_in": "r²SCAN", "starting_structure": "a calculated one from the Alexandria database"}, "values": {"magnetic_order": "ferromagnetic", "kind_of_order_is_decided_in_this_method": false, "net_moment_μB_per_formula_unit": 2.0, "magnetisation_T": 0.21, "site_moments_μB": {"Ag": 0.72, "O": 0.15}, "list_of_orders": [{"order": "parallel spins", "energy_meV_per_magnetic_atom": 0}, {"order": "spins opposed in none of the Ag–Ag pairs at 4.87 Å and all at 6.16 Å", "energy_meV_per_magnetic_atom": 0.0}, {"order": "spins opposed in 1/3 of the Ag–Ag pairs at 4.87 Å and 5/6 at 6.16 Å", "energy_meV_per_magnetic_atom": 16.5}, {"order": "spins opposed in 2/3 of the Ag–Ag pairs at 4.87 Å and 2/3 at 6.16 Å", "energy_meV_per_magnetic_atom": 32}]}, "ground_state": {"method": "r²SCAN", "program": "dft", "energy_above_hull_meV_per_atom": 29}, "notes_on_the_results": {"notes": ["By their coarse meshes of k-points, the list's energies can be several meV off.", "The magnetic order is undecided, since the lowest states are too close to rank with confidence. One of them has opposed spins and no net moment, and the values are for another.", "This is the lowest state found from six collinear starts. The list's distances and energies, per Ag, are from rougher runs with fewer k-points, on the structure relaxed from parallel spins. With the full k-points, and relaxed only where that promised a gain, the best other state lies within 0.1 meV per Ag of it. The list leaves out further states, from +32 up.", "Without a U, the gap in r²SCAN of a compound with moments on an open d shell can be several times too narrow."]}}